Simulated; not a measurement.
{"formula": "C8H6Br2Cl2CuN4", "space_group": "P2_1/c", "property": "surface energy and band edges", "of": {"face": "(1 0 0)", "termination": "Br, with Cl at 0.50 Å beneath it as cut"}, "method": {"name": "r²SCAN+rVV10 on a slab, with HSE06 for the band edges that are marked so", "program": "dft", "known_error": "Magnets with a gap are untested, and on ten faces of other crystals ionisation energies were on average 0.8 eV too low in r²SCAN and 0.4 eV off in HSE06, and up to 1.7 and 1.1 too low."}, "notes": ["The slab was started in the crystal's magnetic order, and no other was tried at the face.", "The band edges are the crystal's own, and leave out the face's states in the gap.", "Layers, chains or molecules can stay where the learned potential left them, with forces under the limit, so the outer atoms' moves are unsure.", "The moments are sizes, for each element's outermost atoms, however deep those lie. Each is within a sphere whose radius is about 0.4 of its atom's shortest bond, so a change in that bond at the face changes the value by that alone.", "The cut breaks 2.5 Cu–Br (3.04 Å) bonds per nm², for the two new faces together.", "The slab's atoms weren't shaken in DFT, so any distortion that orders the orbitals at the face may have been missed. In our tests with a U on six faces whose ions have a choice of orbitals, shaking lowered two surface energies, by 12 and 23%.", "The slab is bare and stoichiometric. A learned potential (PET-OMat) chose its cut and starting positions, from which r²SCAN+rVV10 relaxed it, with its middle held. A reconstruction may have been missed.", "The remaining notes are on the crystal's structure and ground state.", "r²SCAN binds monovalent Cu in halides too weakly against divalent Cu and the metal, by 0.3 to 0.5 eV for each Cu atom in our tests against measurement. So it makes the real CuCl, CuBr and CuI unstable, and halides with less Cu too stable.", "Without a U, the gap in r²SCAN+rVV10 of a compound with moments on an open d shell can be several times too narrow.", "r²SCAN+rVV10 can choose the wrong magnetic order, or give one to a crystal that really has none."], "structure": {"cell": {"a": 3.821, "b": 9.99, "c": 15.998, "beta": 97.86}, "sites": [["Cu", "2a", 0, 0, 0], ["C", "4e", 0.0057, 0.1236, 0.8322], ["C", "4e", 0.0133, 0.7279, 0.7257], ["C", "4e", 0.14, 0.7296, 0.0674], ["C", "4e", 0.1698, 0.6294, 0.1285], ["N", "4e", 0.0523, 0.6468, 0.5883], ["N", "4e", 0.1009, 0.6479, 0.206], ["H", "4e", 0.0434, 0.2114, 0.7105], ["H", "4e", 0.0695, 0.0225, 0.8152], ["H", "4e", 0.1867, 0.7117, 0.0032], ["Br", "4e", 0.435, 0.1324, 0.0882], ["Cl", "4e", 0.3026, 0.029, 0.6023]], "relaxed_in": "r²SCAN+rVV10", "starting_structure": "a measured one from the Crystallography Open Database", "slab": {"atoms": 276, "thickness_A": 22.7, "surface_cell": {"a": 9.99, "b": 16.0, "gamma": 90.0}}}, "values": {"surface_energy_J_per_m2": 0.16, "ionisation_energy_eV": 6.39, "electron_affinity_eV": 5.26, "ionisation_energy_hse06_eV": 7.13, "electron_affinity_hse06_eV": 4.47, "gap_at_face_eV": 0.95, "filled_surface_states_above_valence_top_eV": 0.18, "tensile_surface_stress_averaged_over_directions_N_per_m": 0.1, "outer_atoms_move_out_from_slab_middle_A": {"Br": 0.06}, "moment_within_spheres_of_topmost_atoms_μB": {"Cu": 0.55}, "their_moment_within_spheres_in_the_crystal_μB": {"Cu": 0.56}}, "ground_state": {"method": "r²SCAN+rVV10", "program": "dft", "energy_above_hull_meV_per_atom": 286, "magnetic_order": "antiferromagnetic"}, "run_times": {"this_property": ["The learned potential PET-OMat, first guess at the structure, which DFT may not use (92 atoms): 46 s on 4 vCPUs (AMD EPYC).", "The learned potential PET-OMat, screening and relaxations of candidate slabs, 5 runs: from 10 s (at most 96 atoms) to 20 min (at most 200 atoms, 6 faces) on 16 vCPUs, summing to 37 min.", "r²SCAN+rVV10 relaxation in a fixed cell, 5 runs (spin-polarised, cell with vacuum): from 2.3 min (92 atoms, 6 k-points, 12 steps) to 5.3 min (184 atoms, 6 k-points, 6 steps) on 16 vCPUs (AMD EPYC), summing to 20 min.", "r²SCAN+rVV10 relaxation in a fixed cell (276 atoms, 6 k-points, spin-polarised, cell with vacuum, 5 steps): 5.0 min on 32 vCPUs (AMD EPYC).", "r²SCAN+rVV10 single point, 12 runs (spin-polarised): from 29 s (92 atoms, 18 k-points) to 7.3 min (276 atoms, 6 k-points, cell with vacuum) on 16 vCPUs, summing to 31 min.", "r²SCAN+rVV10 single point with band energies, 4 runs (spin-polarised): from 23 s (92 atoms, 8 k-points, bands at 1 k-point) to 11 min (276 atoms, 6 k-points, bands at 12 k-points, cell with vacuum) on 16 vCPUs (AMD EPYC), summing to 25 min.", "HSE06 single point with band energies (92 atoms, 4 k-points, bands at 2 k-points, spin-polarised): 70 s on 32 vCPUs (AMD EPYC).", "HSE06 single point, 3 runs (spin-polarised, cell with vacuum): from 3.2 min (92 atoms, 4 k-points) to 21 min (184 atoms, 4 k-points) on 16 vCPUs (AMD EPYC), summing to 33 min.", "Together these used 43 vCPU-hours.", "These runs were for 3 cuts of its faces together."]}}